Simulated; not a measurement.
{"formula": "CuClF", "space_group": "Pmmn", "property": "one free layer's structure and bands, and the energy to peel it off the crystal", "method": {"name": "r²SCAN+rVV10, with HSE06 for the gap that is marked so", "program": "dft", "known_error": "Layers with moments or a Hubbard U are all but untested against measurement, and in our tests of r²SCAN+rVV10 on others its exfoliation energies lay within the wide scatter of measurements for three crystals and 35% under the one measurement for a fourth, the gaps of 11 monolayers were on average a fifth narrower than tunnelling spectra give on a substrate (which itself narrows them), and the ionisation energies of three dichalcogenides were within 0.15 eV of the usual values on a substrate, so that with the narrow gaps their affinities came out 0.4 to 0.6 eV too large, while wide-gap BN's ionisation energy was 1.5 eV too small. Those tests were all without HSE06."}, "notes": ["The gap is called direct or indirect in the zone of the layer's magnetic cell.", "Here k is in the reciprocal vectors of the layer's cell.", "The layer's values leave out spin–orbit coupling.", "The free layer keeps the order of spins that it has within the crystal, and no other was tried.", "The crystal's spins or orbitals distort it. The bulk structure given here averages that out, but the layer keeps it, and its strain and contacts are counted from the distorted crystal.", "The shortest contact between the crystal's layers is Cl–Cl.", "The layer was relaxed with about 14 Å of vacuum between its images, keeping its symmetry, and wasn't tested for distortions or unstable vibrations. Its cell is converged to about 0.3% by its stress, with any steps made between relaxations in fixed cells.", "The space group and the ground state are the bulk crystal's, as are the sizes of the errors in the later notes, though their warnings about the method hold for the layer too.", "The remaining notes are on the crystal's structure and ground state.", "Without a U, the gap in r²SCAN+rVV10 of a compound with moments on an open d shell can be several times too narrow.", "r²SCAN+rVV10 can choose the wrong magnetic order, or give one to a crystal that really has none."], "caution": "Some of these results are doubtful; see the notes after them.", "structure": {"free_layer": {"layer_group_in_its_standard_setting": "p-1", "cell": {"a": 7.588, "b": 7.599, "gamma": 111.36}, "columns": ["element", "x", "y", "height_Å", "moment_within_its_sphere_μB"], "atoms": [["Cu", 0.1868, 0.5634, -1.07, 0.64], ["Cu", 0.6868, 0.0634, -1.07, -0.64], ["Cu", 0.4382, 0.3118, -1.064, -0.64], ["Cu", 0.9382, 0.8118, -1.064, 0.64], ["Cu", 0.0618, 0.1882, 1.064, 0.64], ["Cu", 0.5618, 0.6882, 1.064, -0.64], ["Cu", 0.3132, 0.9366, 1.07, -0.64], ["Cu", 0.8132, 0.4366, 1.07, 0.64], ["Cl", 0.0587, 0.6841, -2.638, 0.19], ["Cl", 0.5587, 0.184, -2.638, -0.19], ["Cl", 0.3162, 0.441, -2.619, 0.0], ["Cl", 0.8162, 0.941, -2.619, 0.0], ["Cl", 0.1838, 0.059, 2.619, 0.0], ["Cl", 0.6838, 0.559, 2.619, 0.0], ["Cl", 0.4413, 0.8159, 2.638, -0.19], ["Cl", 0.9413, 0.316, 2.638, 0.19], ["F", 0.4374, 0.8131, -0.223, -0.08], ["F", 0.9374, 0.3131, -0.223, 0.08], ["F", 0.1878, 0.0621, -0.216, 0.0], ["F", 0.6877, 0.5621, -0.216, 0.0], ["F", 0.3123, 0.4379, 0.216, 0.0], ["F", 0.8123, 0.9379, 0.216, 0.0], ["F", 0.0626, 0.6869, 0.223, 0.08], ["F", 0.5626, 0.1869, 0.223, -0.08]], "relaxed_in": "r²SCAN+rVV10"}, "bulk_crystal": {"origin_choice": 2, "cell": {"a": 3.142, "b": 4.279, "c": 7.753}, "sites": [["Cu", "2a", 0.25, 0.25, 0.137], ["Cl", "2b", 0.25, 0.75, 0.662], ["F", "2b", 0.25, 0.75, 0.0289]], "relaxed_in": "r²SCAN+rVV10", "starting_structure": "a calculated one from the Alexandria database"}}, "values": {"exfoliation_energy_meV_per_Å2": 12.6, "exfoliation_energy_meV_per_atom": 28, "layer_band_gap_eV": 1.33, "layer_gap_is_direct": null, "layer_least_direct_gap_eV": 1.36, "layer_least_direct_gap_at": "k = (0.5, −0.5)", "layer_band_gap_hse06_eV": 3.4, "layer_ionisation_energy_eV": 7.53, "layer_electron_affinity_eV": 6.2, "layer_magnetic_order": "antiferromagnetic", "layer_thickness_between_outermost_nuclei_Å": 5.28, "layer_strain_when_freed_percent": {"least": -0.2, "greatest": 0.1}, "layer_spacing_in_the_crystal_Å": 7.75, "shortest_contact_between_layers_Å": 3.62}, "ground_state": {"method": "r²SCAN+rVV10", "program": "dft", "energy_above_hull_meV_per_atom": 54, "magnetic_order": "antiferromagnetic"}, "notes_on_the_results": {"notes": ["The layer's gap comes out indirect, with its valence top at k = (0.5, 0) and its conduction bottom at k = (0.5, −0.5), but by under 0.1 eV, too little for the method to settle.", "In HSE06, by the DFT code, at the same positions and without spin–orbit coupling, the layer's gap is 3.40 eV. The crystal's gap in HSE06 is 3.26 eV.", "The cell given is the layer's magnetic one, with 2 times the area of its chemical cell.", "The remaining notes are on the crystal's structure and ground state.", "In its magnetic order, a distortion shifts atoms by up to 0.03 Å, which is averaged out in the structure that is given."]}, "run_times": {"this_property": ["r²SCAN+rVV10 single point, 5 runs (24 atoms, spin-polarised): from 16 s to 24 s (both of those: 36 k-points) on 16 vCPUs (Intel Xeon), summing to 99 s.", "r²SCAN+rVV10 relaxation in a fixed cell, 5 runs (24 atoms, 9 k-points, spin-polarised, cell with vacuum): from 22 s to 67 s (both of those: 3 steps) on 16 vCPUs (Intel Xeon), summing to 3.4 min.", "r²SCAN+rVV10 single point with band energies, 2 runs (24 atoms, 9 k-points, spin-polarised, cell with vacuum): 90 s (bands at 57 k-points) and 2.4 min (bands at 103 k-points) on 16 vCPUs (Intel Xeon).", "HSE06 single point with band energies (24 atoms, 6 k-points, bands at 4 k-points, spin-polarised, cell with vacuum): 1.7 min on 32 vCPUs (Intel Xeon).", "HSE06 single point with band energies (24 atoms, 3×3×3 k-mesh, bands at 3 k-points, spin-polarised): 45 s on 16 vCPUs (AMD EPYC).", "Together these used 3.5 vCPU-hours."]}}